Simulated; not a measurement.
{"material": "amorphous SiO₂/largely crystalline HfO₂ with an oxide layer of V, at 3.6×10¹⁴ cations/cm²", "family": "thinner and thicker dipole layers between amorphous silica and largely crystalline hafnia", "design": {"dopant": "V", "codopant": null, "share": 50, "cations": 4}, "added_cations_1e14_per_cm2": {"V": 3.63}, "method": "Learned potentials made this structure. NEP89 quenched the two films, and PET-MAD relaxed them, and then, with every mass set to 25 u, melted the middle of the stack at 5000 K, held it at 3200 K for 4.5 ps, cooled it to 1400 K in 9 ps and then to 100 K, and relaxed it. r²SCAN at 500 eV (PAW, Γ point, dipole correction) then relaxed it for up to 12 steps, towards 0.12 eV/Å. Atoms tagged 0 stayed where the potentials put them, and those tagged 2 moved as one body. The undoped stacks' and crystalline oxides' values were calculated beforehand in the DFT code, with the same PAW files. A threshold shift is the vacuum step of a blank, which is the same stack with a layer of HfO₂, less this stack's. The blank's layer has as many cations as this one. What HSE06 adds to the blank is taken from a blank with eight. No cell was tested for whether bonds still join the silica to the hafnia.", "check_against_measurements": "At this dose the method failed its check. With La, Al and Y, mean shifts from the blank were 0.165 V off, where predicting no shift gives 0.166, though the three came out in the measured order. From the stack with no layer, which wasn't the check's zero, they were 0.05 V off. The measured values were interpolated or scaled from other doses, and the other elements and quantities are unchecked at this one. No measured shift was compared for V.", "limits": "There is no silicon channel, gate metal or fixed charge, and the layer was put at the interface by hand. The potentials have no explicit long-range electrostatics. PET-MAD's energies favour large dipoles more than r²SCAN's do, so it probably exaggerates differences between layers. The slab's free faces can set its gap. The melt's height is fixed by an assumed volume for each oxide, which the added thickness mostly repeats.", "note": "This is one small glass. Its step scatters from glass to glass by 0.6 to 1.2 V, depending on the layer, so only the mean of many is a prediction. A state's shares are as the DFT code divides it among the atoms, and another division would give other shares.", "zero_of_the_shifts": "The blank only adds HfO₂ to HfO₂, which should shift nothing, yet its vacuum step lies 0.21 ± 0.05 V from that of the stack with no layer, for an unknown cause. So the zero of these shifts is unsure by about that much, and those from the blank were mostly more negative than the measured ones. This layer's mean shift is negative from the blank and positive from the stack with no layer, so the calculation doesn't show which way it moves a threshold.", "threshold_shift_of_all_cells_V": {"mean": -0.183, "standard_error": 0.064, "cells": 127, "mean_from_the_stack_with_no_layer": 0.032}, "r2SCAN": {"vacuum_step_hafnia_less_silica_eV": -1.209, "slab_gap_eV": 2.601, "highest_filled_state_shares": {"Si": 0.0, "O": 0.95, "Hf": 0.04, "V": 0.01}, "lowest_empty_state_shares": {"Si": 0.0, "O": 0.27, "Hf": 0.03, "V": 0.7}, "threshold_shift_V": -0.368, "largest_force_left_eV_per_angstrom": 0.118, "dopants": {"V": {"effective_coordination_number": 3.54, "oxygen_bond_angstrom": 1.705, "share_of_its_oxygens_on_Si": 0.38, "share_of_its_oxygens_on_Hf": 0.5}}, "Si_O_Si_bridges": 44, "oxygens_on_one_Si": 9, "O_O_bonds": 0}, "structure_from_the_learned_potentials": {"cell_angstrom": [10.5, 10.5, 28.0], "elements": "Si O O O O Si O Si O O O O O O O O Si O O O O Si Si O Si Si Si Si O O O O O O O O O Si O O O Si Si O O O Si O Si Si Si Si O O Si O O O O O O O Si Si O O Si Si O Si O O O O O O O Hf O O O O O O Hf Hf Hf Hf Hf Hf Hf O O Hf Hf Hf Hf Hf Hf Hf Hf Hf Hf O O O O O Hf O O O Hf O O Hf O O O O O O O O O O O O O Hf O O Hf O O O O O Hf O O O O O O O V O V O O O O O O V O V", "tags": "00000110011001011111111110001000100000011011111001110100100101001111111022111212111212111222212111111221221221112122111222122212221122221112211211111111111111", "positions_angstrom": [[9.438, 1.567, 7.233], [3.667, 6.087, 7.392], [10.252, 8.343, 5.613], [7.912, 2.169, 7.386], [0.241, 3.894, 8.514], [2.464, 0.209, 13.435], [7.053, 0.705, 16.831], [0.986, 3.529, 7.141], [6.335, 0.138, 7.148], [7.13, 5.523, 11.237], [6.318, 9.336, 13.43], [3.45, 8.221, 8.916], [4.907, 9.695, 5.256], [1.357, 2.241, 10.425], [9.073, 8.654, 8.112], [1.965, 2.663, 16.203], [1.014, 5.441, 12.104], [5.777, 0.7, 11.402], [0.65, 5.472, 10.547], [1.941, 6.703, 12.511], [5.934, 6.521, 14.464], [6.49, 6.842, 10.576], [7.399, 2.691, 14.192], [1.992, 7.441, 15.321], [10.035, 4.881, 9.557], [6.342, 1.71, 7.503], [2.511, 9.424, 8.326], [1.383, 8.343, 5.816], [1.751, 9.591, 12.449], [2.467, 2.821, 7.263], [5.47, 8.047, 7.196], [5.261, 2.635, 6.687], [7.927, 3.392, 12.821], [9.355, 0.16, 6.452], [1.267, 4.969, 6.467], [10.402, 2.577, 6.377], [9.43, 6.233, 8.853], [3.481, 10.419, 5.668], [10.253, 1.352, 8.627], [1.793, 10.325, 9.439], [5.491, 6.538, 9.319], [2.72, 5.62, 6.146], [5.62, 0.235, 12.921], [6.402, 3.176, 10.81], [5.622, 1.691, 8.978], [5.592, 7.5, 11.735], [2.347, 2.656, 11.635], [7.583, 8.795, 5.867], [6.082, 9.27, 6.332], [5.35, 2.021, 10.521], [5.84, 7.678, 13.342], [9.197, 7.743, 9.439], [2.229, 6.995, 5.382], [10.32, 0.181, 11.097], [9.071, 9.065, 6.523], [2.196, 9.582, 5.097], [8.963, 3.965, 10.388], [1.453, 8.596, 7.422], [3.56, 4.339, 5.479], [7.732, 7.8, 10.144], [3.37, 10.364, 7.308], [10.373, 8.22, 10.506], [4.518, 7.212, 8.205], [3.714, 2.834, 6.166], [2.077, 1.661, 12.862], [7.728, 7.297, 13.122], [0.27, 9.246, 11.764], [7.646, 4.016, 11.342], [4.092, 0.206, 13.339], [0.644, 0.904, 9.886], [3.87, 2.51, 11.02], [3.457, 1.497, 5.236], [0.31, 9.826, 20.876], [3.814, 2.052, 21.084], [9.172, 6.984, 15.35], [3.737, 8.674, 17.376], [3.899, 6.183, 17.001], [7.312, 0.58, 22.465], [5.469, 3.404, 19.29], [7.308, 9.826, 20.878], [4.43, 3.716, 17.04], [5.45, 6.038, 19.12], [2.129, 3.555, 19.222], [5.56, 6.987, 22.896], [7.075, 4.878, 18.694], [3.812, 0.578, 22.464], [9.012, 1.964, 17.131], [7.316, 9.877, 18.794], [2.081, 7.411, 17.47], [2.061, 8.417, 21.361], [9.061, 3.17, 21.38], [9.059, 4.544, 22.85], [2.062, 1.73, 22.9], [9.269, 7.308, 17.42], [5.561, 8.417, 21.36], [0.276, 10.051, 18.7], [5.155, 5.042, 15.562], [5.558, 2.12, 17.618], [5.467, 7.498, 17.559], [3.792, 4.767, 18.742], [3.764, 10.112, 18.751], [7.31, 5.836, 22.475], [3.81, 5.837, 22.475], [5.52, 8.696, 19.238], [9.06, 6.986, 22.896], [5.559, 9.791, 22.828], [5.842, 8.993, 15.915], [2.059, 4.544, 22.849], [5.562, 3.169, 21.381], [3.908, 0.962, 17.049], [7.422, 8.221, 17.609], [2.015, 0.646, 18.514], [0.31, 5.836, 22.474], [3.509, 5.394, 14.366], [3.809, 4.577, 20.896], [0.312, 0.58, 22.464], [8.918, 0.636, 18.732], [5.603, 0.67, 19.013], [9.159, 8.644, 19.257], [0.31, 4.578, 20.894], [5.56, 4.545, 22.849], [7.311, 4.579, 20.894], [2.005, 8.724, 19.235], [0.311, 2.055, 21.085], [9.064, 9.789, 22.829], [2.06, 6.986, 22.894], [0.44, 6.04, 17.242], [3.811, 7.3, 21.079], [0.31, 7.3, 21.077], [9.061, 8.416, 21.361], [0.222, 0.812, 16.918], [9.892, 3.226, 18.368], [2.063, 3.169, 21.381], [9.062, 1.729, 22.902], [7.31, 7.3, 21.078], [7.313, 2.054, 21.086], [8.614, 2.36, 15.171], [6.171, 3.483, 14.853], [0.507, 4.774, 18.802], [5.564, 1.729, 22.903], [2.062, 9.792, 22.829], [0.33, 8.605, 17.29], [8.893, 5.782, 18.762], [3.806, 9.825, 20.876], [10.122, 5.707, 12.963], [2.235, 6.072, 18.985], [9.265, 7.142, 13.682], [10.017, 8.629, 13.064], [2.047, 1.136, 16.549], [2.097, 0.156, 15.014], [4.169, 7.993, 13.714], [7.356, 3.17, 17.628], [8.404, 9.511, 15.307], [6.587, 5.772, 16.904], [1.906, 4.088, 12.247], [6.932, 10.096, 15.331], [6.613, 1.146, 13.93], [2.877, 6.912, 14.008]]}, "structure_after_r2SCAN": {"cell_angstrom": [10.5, 10.5, 28.0], "elements": "Si O O O O Si O Si O O O O O O O O Si O O O O Si Si O Si Si Si Si O O O O O O O O O Si O O O Si Si O O O Si O Si Si Si Si O O Si O O O O O O O Si Si O O Si Si O Si O O O O O O O Hf O O O O O O Hf Hf Hf Hf Hf Hf Hf O O Hf Hf Hf Hf Hf Hf Hf Hf Hf Hf O O O O O Hf O O O Hf O O Hf O O O O O O O O O O O O O Hf O O Hf O O O O O Hf O O O O O O O V O V O O O O O O V O V", "tags": "00000110011001011111111110001000100000011011111001110100100101001111111022111212111212111222212111111221221221112122111222122212221122221112211211111111111111", "positions_angstrom": [[9.438, 1.567, 7.233], [3.667, 6.087, 7.392], [10.252, 8.343, 5.613], [7.912, 2.169, 7.386], [0.241, 3.894, 8.514], [2.568, 0.221, 13.359], [7.215, 0.746, 16.693], [0.986, 3.529, 7.141], [6.335, 0.138, 7.148], [7.169, 5.541, 11.186], [6.438, 9.361, 13.335], [3.45, 8.221, 8.916], [4.907, 9.695, 5.256], [1.416, 2.257, 10.391], [9.073, 8.654, 8.112], [2.107, 2.704, 16.062], [1.112, 5.476, 12.025], [5.859, 0.72, 11.324], [0.745, 5.507, 10.469], [2.06, 6.733, 12.398], [6.062, 6.581, 14.416], [6.524, 6.854, 10.527], [7.498, 2.689, 14.117], [2.103, 7.444, 15.192], [10.078, 4.906, 9.546], [6.342, 1.71, 7.503], [2.511, 9.424, 8.326], [1.383, 8.343, 5.816], [1.846, 9.619, 12.363], [2.467, 2.821, 7.263], [5.47, 8.047, 7.196], [5.261, 2.635, 6.687], [7.98, 3.44, 12.77], [9.355, 0.16, 6.452], [1.267, 4.969, 6.467], [10.402, 2.577, 6.377], [9.43, 6.233, 8.853], [3.481, 10.419, 5.668], [10.253, 1.352, 8.627], [1.803, 10.333, 9.434], [5.507, 6.53, 9.295], [2.72, 5.62, 6.146], [5.722, 0.249, 12.839], [6.467, 3.196, 10.746], [5.613, 1.702, 8.953], [5.644, 7.519, 11.688], [2.409, 2.679, 11.595], [7.583, 8.795, 5.867], [6.082, 9.27, 6.332], [5.399, 2.052, 10.491], [5.95, 7.715, 13.278], [9.221, 7.75, 9.429], [2.229, 6.995, 5.382], [10.353, 0.214, 11.095], [9.071, 9.065, 6.523], [2.196, 9.582, 5.097], [9.035, 3.984, 10.392], [1.453, 8.596, 7.422], [3.56, 4.339, 5.479], [7.754, 7.828, 10.116], [3.37, 10.364, 7.308], [10.405, 8.246, 10.473], [4.518, 7.212, 8.205], [3.714, 2.834, 6.166], [2.165, 1.683, 12.823], [7.834, 7.324, 13.021], [0.346, 9.275, 11.718], [7.696, 4.042, 11.296], [4.194, 0.214, 13.251], [0.669, 0.93, 9.875], [3.936, 2.554, 11.0], [3.457, 1.497, 5.236], [0.476, 9.876, 20.735], [3.98, 2.102, 20.943], [9.276, 6.965, 15.256], [3.898, 8.705, 17.236], [4.062, 6.213, 16.861], [7.479, 0.63, 22.324], [5.627, 3.443, 19.151], [7.475, 9.875, 20.737], [4.567, 3.742, 16.928], [5.621, 6.081, 18.991], [2.302, 3.6, 19.085], [5.727, 7.036, 22.755], [7.24, 4.908, 18.563], [3.978, 0.628, 22.322], [9.18, 1.991, 17.002], [7.476, 9.914, 18.658], [2.236, 7.452, 17.33], [2.227, 8.467, 21.219], [9.228, 3.22, 21.239], [9.226, 4.594, 22.708], [2.229, 1.78, 22.759], [9.428, 7.336, 17.318], [5.728, 8.466, 21.219], [0.443, 10.085, 18.56], [5.281, 5.06, 15.464], [5.719, 2.162, 17.48], [5.632, 7.53, 17.425], [3.958, 4.816, 18.615], [3.924, 10.148, 18.607], [7.477, 5.886, 22.334], [3.977, 5.887, 22.333], [5.678, 8.738, 19.089], [9.227, 7.035, 22.754], [5.726, 9.841, 22.686], [5.987, 9.043, 15.801], [2.225, 4.594, 22.708], [5.728, 3.218, 21.24], [4.051, 1.002, 16.928], [7.583, 8.242, 17.486], [2.174, 0.697, 18.395], [0.477, 5.886, 22.332], [3.656, 5.413, 14.226], [3.975, 4.626, 20.754], [0.478, 0.63, 22.322], [9.072, 0.663, 18.588], [5.774, 0.702, 18.865], [9.324, 8.68, 19.117], [0.476, 4.628, 20.753], [5.727, 4.594, 22.708], [7.478, 4.628, 20.753], [2.168, 8.771, 19.092], [0.478, 2.104, 20.944], [9.23, 9.839, 22.687], [2.226, 7.036, 22.753], [0.599, 6.084, 17.115], [3.978, 7.35, 20.938], [0.476, 7.349, 20.936], [9.228, 8.465, 21.22], [0.386, 0.839, 16.793], [10.095, 3.264, 18.185], [2.229, 3.218, 21.239], [9.228, 1.778, 22.761], [7.477, 7.349, 20.936], [7.479, 2.104, 20.945], [8.745, 2.36, 15.046], [6.277, 3.446, 14.828], [0.678, 4.813, 18.664], [5.73, 1.779, 22.762], [2.228, 9.841, 22.688], [0.481, 8.642, 17.152], [9.062, 5.804, 18.645], [3.973, 9.875, 20.734], [10.23, 5.734, 12.887], [2.399, 6.117, 18.845], [9.364, 7.155, 13.6], [10.128, 8.646, 13.034], [2.197, 1.181, 16.442], [2.231, 0.152, 14.938], [4.275, 8.036, 13.643], [7.537, 3.178, 17.545], [8.556, 9.528, 15.204], [6.74, 5.774, 16.78], [1.979, 4.116, 12.191], [7.09, 10.131, 15.221], [6.722, 1.169, 13.823], [3.003, 6.931, 13.89]]}, "run_times": ["melt and quench of 2 cells with the learned potential PET-MAD, 64 runs (158 atoms): 4,164 to 5,514 s each on 4 vCPUs (AMD EPYC).", "r²SCAN relaxation, 128 runs (158 atoms): 107 to 878 s each on 16 vCPUs (AMD EPYC, Intel Xeon).", "HSE06 single point, 4 runs (158 atoms): 490 to 1,251 s each on 16 vCPUs (AMD EPYC, Intel Xeon)."]}